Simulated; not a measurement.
{"formula": "NdCo2Ge2", "space_group": "I4/mmm", "property": "magnetic ordering temperature, exchange couplings and magnons", "method": {"name": "r²SCAN linear response, with a classical Monte Carlo", "program": "Our DFT code and UppASD 6.0.2"}, "notes": ["The spins are turned slightly, with all the electrons free to relax, and the energy is mapped on E = −Σ J e·e over pairs of unit vectors, so a positive J favours parallel spins.", "The Curie–Weiss temperature is much rougher than an ordering temperature, and can have the wrong sign where couplings compete.", "A coupling's neighbours are the number of such pairs that an atom of its first site has, on average.", "The remaining notes are on the crystal's structure and ground state.", "Nd is calculated as trivalent, with its 4f electrons held in the core, so their moment and levels are left out. Its PAW file is pslibrary's, regenerated with an added f projector that was set by agreement with VASP.", "r²SCAN can give a metal moments that are too large, or that the real one lacks, and can choose the wrong order."], "caution": "Some of these results are doubtful; see the notes after them.", "structure": {"cell": {"a": 4.087, "c": 9.97}, "sites": [["Nd", "2a", 0, 0, 0], ["Co", "4d", 0, 0.5, 0.25], ["Ge", "4e", 0, 0, 0.3656]], "relaxed_in": "r²SCAN", "starting_structure": "a calculated one from the Materials Project"}, "values": {"neel_temperature_without_4f_moments_K": 150, "mean_field_temperature_without_4f_moments_K": 224, "curie_weiss_temperature_without_4f_moments_K": -297, "model_keeps_the_order": true, "magnon_bandwidth_meV": 210, "fastest_magnon_speed_km_per_s": 85, "mean_spins_with_what_they_induce_μB": {"Co": 0.99}, "chief_couplings": [{"pair": "Co–Co", "distance_Å": 2.89, "neighbours": 2, "spins": "opposed", "J_meV": -23.0}, {"pair": "Co–Co", "distance_Å": 2.89, "neighbours": 2, "spins": "parallel", "J_meV": -3.5}, {"pair": "Co–Co", "distance_Å": 4.09, "neighbours": 4, "spins": "opposed", "J_meV": -10.2}, {"pair": "Co–Co", "distance_Å": 4.99, "neighbours": 2, "spins": "opposed", "J_meV": 1.5}, {"pair": "Co–Co", "distance_Å": 5.76, "neighbours": 4, "spins": "opposed", "J_meV": 0.8}, {"pair": "Co–Co", "distance_Å": 5.76, "neighbours": 4, "spins": "parallel", "J_meV": 0.4}, {"pair": "Co–Co", "distance_Å": 5.78, "neighbours": 2, "spins": "parallel", "J_meV": 3.8}, {"pair": "Co–Co", "distance_Å": 5.78, "neighbours": 2, "spins": "parallel", "J_meV": -1.1}, {"pair": "Co–Co", "distance_Å": 6.45, "neighbours": 4, "spins": "parallel", "J_meV": 2.6}, {"pair": "Co–Co", "distance_Å": 6.45, "neighbours": 4, "spins": "parallel", "J_meV": 1.2}, {"pair": "Co–Co", "distance_Å": 6.46, "neighbours": 4, "spins": "opposed", "J_meV": -1.5}, {"pair": "Co–Co", "distance_Å": 6.46, "neighbours": 4, "spins": "parallel", "J_meV": -1.1}]}, "measured": ["The measured magnetic order of its Nd atoms is antiferromagnetic, with a collinear and a sine-modulated pattern coexisting, at 1.5 K, by neutron diffraction (quoted by Szytuła, Materials Science-Poland, 2007). The calculation holds the 4f electrons of Nd in the core, and so leaves out their moments.", "The measured Néel temperature of its Nd atoms is 27.9 K, by magnetisation, resistivity and heat capacity, on a single crystal (Kong et al., arXiv:1311.3321, 2013). The calculation holds the 4f electrons of Nd in the core, and so leaves out their moments.", "The measured Weiss temperature is −19 ± 2.9 K, a mean over directions, from a Curie–Weiss fit, on a single crystal (Kong et al., arXiv:1311.3321, 2013). The calculation holds the 4f electrons of Nd in the core, and so leaves out their moments.", "A real order can be non-collinear, or repeat over a longer distance than any of the few arrangements that are calculated.", "A measured Weiss temperature is the intercept of a fit, and depends on the range that is fitted and on the crystal field as well as on the exchange."], "ground_state": {"method": "r²SCAN", "program": "our DFT code", "energy_above_hull_meV_per_atom": 0, "magnetic_order_without_4f_moments": "antiferromagnetic"}, "notes_on_the_results": {"notes": ["With all its spins parallel, the crystal lies 32 meV per spin above this order in r²SCAN, which is far less than in the model. So its spins don't follow the model, and none of these values can be relied on.", "In this calculation it is a metal. The 4f spins of Nd are left out, since those electrons are held in the core. So these results are for the other spins alone. In the real crystal the 4f spins couple to those, which can change the order, its temperature and its magnons, most where the other spins' own couplings are weak.", "All of one atom's couplings add up to: Co +92.0 meV. In such a sum each counts as positive where it favours this order. The model fades them out between 12 and 24 Å, and each sum is of the faded ones, though the chief couplings are given whole. Pairs that the crystal's symmetry relates have different couplings in this order, which no Heisenberg model on a rigid lattice would give. One cause may be that the order strains the cell, so that the pairs' lengths differ from those listed by up to 0.07 Å. The couplings are therefore averaged for all but the magnons, and then add up to: Co +57.9 meV. In the model, parallel spins lie 67 meV per spin above this order, with the structure held.", "In the model this order is stable against every small turn, so no spiral, canting or other order lies lower.", "Moments this small change their size as they turn, which the model leaves out, so the temperatures may be wrong by a factor of two or more. Couplings that oppose this order cancel 49% of those that favour it. The Monte Carlo's figure is sensitive to errors in that share.", "The magnons are from linear spin-wave theory without anisotropy. The long waves' speed in the slowest direction couldn't be settled. The higher magnons would be broadened by the electrons' spin flips. The model holds these small moments at a fixed size, so its magnons may be far off.", "The response is on a k-mesh of 675 points, with a smearing of 0.1 eV.", "A metal's distant couplings converge slowly. In our test on 142 metals of up to 16 atoms, by the force theorem, a k-mesh 1.5 times as fine, with the couplings faded out by 36 Å, changed the mean-field temperature by a median 1%. It changed those stiffnesses and magnon speeds that we would give as values by a median 3%, and one in ten by over 14%, and it reversed the order's stability against small turns in 9 of the metals.", "The remaining notes are on the crystal's structure and ground state.", "In its magnetic order, a distortion strains the crystal by up to 1.1%, which is averaged out in the structure that is given."]}, "run_times": {"this_property": ["Our DFT code, r²SCAN single point (10 atoms, 96 k-points, spin-polarised, light settings): 9 s on 4 vCPUs (AMD EPYC).", "Our DFT code, r²SCAN single point with exchange couplings (10 atoms, 675 k-points, spin-polarised): 5.5 min on 16 vCPUs (Intel Xeon).", "UppASD, classical Heisenberg Monte Carlo temperature scan with the model's ground state and spin waves (4 spins and 2,800 couplings per cell, supercells of some thousands of spins): 6.9 min on 4 vCPUs (AMD EPYC).", "Together these used 1.9 vCPU-hours."]}}